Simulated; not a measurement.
{"formula": "Y5Zn2", "space_group": "C2/c", "property": "plasma frequency and Fermi velocity", "method": {"name": "r²SCAN", "program": "The DFT code and BoltzTraP2 26.3.1", "known_error": "In our tests on 28 metals, its plasma frequencies missed the measured ones by 13% in the median and were mostly too high, most of all in the magnets Fe and FeSn, at 1.7 and 2.6 times the measured."}, "notes": ["BoltzTraP2 interpolated the bands from 409 irreducible k-points. The sums over the Fermi surface are at 300 K, without spin–orbit coupling. The plasma frequency is Drude's, unscreened. All electrons are taken to have one mean free path λ, which isn't calculated. Correlations that make electrons heavier are left out.", "These are the figures of the magnetic order that is given, and can change much with that order."], "caution": "The crystal's structure or ground state is in some doubt; see the notes after the results.", "values": {"plasma_frequency_eV": 1.64, "rms_fermi_velocity_1e5_m_per_s": 2.11, "resistivity_times_mean_free_path_1e-16_ohm_m2": 40.9, "lowest_plasma_frequency_eV": 1.42, "highest_plasma_frequency_eV": 2.0, "resistivity_times_mean_free_path_along_best_axis_1e-16_ohm_m2": 28.0, "resistivity_times_mean_free_path_along_worst_axis_1e-16_ohm_m2": 53.9, "spin_polarisation_of_current_percent": 22}, "structure": {"cell": {"a": 16.643, "b": 6.734, "c": 7.012, "beta": 94.4}, "sites": [["Y", "4e", 0, 0.0488, 0.25], ["Y", "8f", 0.0939, 0.3791, 0.9496], ["Y", "8f", 0.223, 0.0557, 0.2893], ["Zn", "8f", 0.1107, 0.2128, 0.5529]], "relaxed_in": "r²SCAN", "starting_structure": "a calculated one from the Alexandria database"}, "ground_state": {"method": "r²SCAN", "program": "dft", "energy_above_hull_meV_per_atom": 57, "magnetic_order": "ferromagnetic", "kind_of_order_is_decided_in_this_method": false}, "notes_on_the_results": {"notes": ["The plasma frequency is 2.00 eV at 2° from c and 1.42 across that direction, with a root mean square of 1.64.", "The resistivity times λ is 28.0 × 10⁻¹⁶ Ω m² along c, 52.6 normal to the bc plane and 53.9 along b, with a harmonic mean of 40.9.", "The mean plasma frequency is 1.28 eV for the majority spin and 1.02 eV for the minority spin, which add in squares. In these sums the two spins have 0.43 and 0.21 states per eV and atom, with root-mean-square velocities of 2.01 and 2.30 × 10⁵ m/s. With one relaxation time, the current's spin polarisation is 22%, in favour of the majority spin.", "The remaining notes are on the crystal's structure and ground state.", "The magnetic order is undecided, since the lowest states are too close to rank with confidence. DFT often gives a metal weak moments that the real one lacks, so this one's may not be real."]}, "run_times": {"this_property": ["r²SCAN single point with band energies, 5 runs (14 atoms, 240 k-points, spin-polarised): from 69 s (bands at 57 k-points) to 2.1 min (bands at 320 k-points) on 16 vCPUs (AMD EPYC), summing to 8.9 min.", "BoltzTraP2, band interpolation and Boltzmann transport, 3 runs (14 atoms): from 3 s (19 bands, 57 irreducible k-points) to 4 s (20 bands, 409 irreducible k-points) on 4 vCPUs (AMD EPYC), summing to 11 s.", "Together these used 2.4 vCPU-hours."]}}